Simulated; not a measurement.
{"formula": "TiTaRh6", "space_group": "P4/mmm", "property": "electric field gradients and quadrupole couplings", "method": {"name": "r²SCAN", "program": "dft", "known_error": "In our tests on 74 crystals, 83 quadrupole couplings of various elements lay typically 10% from the measured ones, and within 25% four times in five, though small ones can be far off."}, "notes": ["The gradients are for atoms at rest. Vzz is the tensor's principal value of largest size. A coupling is the size of eQVzz/h, for the isotope's tabulated quadrupole moment Q (Stone, IAEA, INDC(NDS)-0833, 2021). A site's number counts its element's sites in the structure's order.", "Spin–orbit coupling is left out, which can move the gradients at and beside Ta. In our tests it moved some heavy elements' by next to nothing, and Bi's in Bi₂Se₃ by over half."], "caution": "Some of these results are doubtful; see the notes after them.", "values": {"sites": {"Ti": {"Vzz_1e21_V_per_m2": -0.02}, "Ta": {"Vzz_1e21_V_per_m2": null}, "Rh1": {"Vzz_1e21_V_per_m2": -3.09, "asymmetry": 0.2}, "Rh2": {"Vzz_1e21_V_per_m2": -3.16, "asymmetry": 0.02}}}, "structure": {"cell": {"a": 5.434, "c": 3.843}, "sites": [["Ti", "1a", 0, 0, 0], ["Ta", "1c", 0.5, 0.5, 0], ["Rh", "2f", 0, 0.5, 0], ["Rh", "4k", 0.249, 0.249, 0.5]], "relaxed_in": "r²SCAN", "starting_structure": "a calculated one from the Alexandria database"}, "ground_state": {"method": "r²SCAN", "program": "dft", "energy_above_hull_meV_per_atom": 0, "magnetic_order": "none"}, "notes_on_the_results": {"notes": ["In 10²¹ V/m², Vzz comes out as +0.09 (asymmetry 0.00) at Ta. That isn't given as a value, since it changes much with the k-points.", "At Ti, a coarser mesh of k-points changes the gradient by 144%.", "At Rh1 and Rh2, a coarser mesh of k-points may change the gradient by up to a quarter, or by 0.04 × 10²¹ V/m² where it is small.", "At Ti the asymmetry comes out as 0.00, with Vzz along c, and 49Ti's coupling and highest NQR line as 0.145 and 0.031 MHz. Only Vzz is given as a value, and it shows only that the gradient is near zero, since in a metal so small a one may be mostly the k-mesh's noise."]}, "run_times": {"this_property": ["r²SCAN single point with electric field gradients (8 atoms, 3,388 k-points): 14 s on 16 vCPUs (AMD EPYC).", "r²SCAN single point with electric field gradients (8 atoms, 1,620 k-points): 28 s on 4 vCPUs (AMD EPYC).", "Together these used 5.6 vCPU-minutes."]}}